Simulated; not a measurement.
{"formula": "K2Ba(CO3)2", "space_group": "R-3m", "property": "refractive index and optical absorption", "method": {"name": "r²SCAN by independent particles, moved to HSE06's gap, without excitons, local fields, phonons or spin–orbit coupling", "program": "dft", "known_error": "In our tests on 54 crystals with direct gaps over 1.2 eV, it missed the refractive index measured below the gap by 3% on average, while Abbe numbers were about a quarter too high, and absorption near the edge was often only half the measured."}, "notes": ["Local fields, which are strong in a molecule or a molecular ion, would lower the index most along its bonds, and can halve the birefringence, though they hardly changed a carbonate's.", "The remaining notes are on the crystal's structure and ground state.", "The gap in r²SCAN is typically 20 to 30% too narrow, by our tests."], "structure": {"cell": {"a": 5.514, "c": 20.338}, "sites": [["K", "6c", 0, 0, 0.1978], ["Ba", "3a", 0, 0, 0], ["C", "6c", 0, 0, 0.424], ["O", "18h", 0.135, 0.865, 0.5761]], "relaxed_in": "r²SCAN", "starting_structure": "a calculated one, made by putting other elements into a structure from the Materials Project or the Crystallography Open Database and relaxing it with the learned potential PET-OMat"}, "values": {"refractive_index_at_long_wavelengths": 1.56, "electronic_permittivity": 2.45, "refractive_index_at_589_nm": 1.58, "refractive_index_at_589_nm_by_polarisation": {"across c": 1.62, "along c": 1.5}, "birefringence_at_long_wavelengths": 0.112, "birefringence_at_589_nm": 0.118, "abbe_number": 62, "onset_of_direct_absorption_at_1_per_μm_eV": 6.58, "onset_above_band_gap_eV": 1.54, "onset_of_direct_absorption_at_10_per_μm_eV": 7.77, "direct_absorption_at_589_nm_per_μm": 0, "efficiency_of_an_ideal_solar_cell_0.5_μm_thick_by_direct_absorption_percent": 0.0}, "ground_state": {"method": "r²SCAN", "program": "dft", "energy_above_hull_meV_per_atom": 36, "magnetic_order": "none"}, "notes_on_the_results": {"notes": ["Every transition is moved up by 1.22 eV, which makes the least direct gap 5.04 eV, as in HSE06. That is also its band gap.", "The transition across r²SCAN's least direct gap, at Γ, is forbidden or nearly so: its Kane energy 2|p|²/m is under 0.01 eV. No transition at that point up to 3.0 eV higher has a mean Kane energy of 1 eV.", "Direct absorption that is under 1 per μm, but can still matter in a thick piece, begins at the least direct gap of 5.04 eV.", "Some polarisation reaches 1 per μm at 6.56 eV, and at 6.83 eV all of them do, a spread of 0.26 eV. By axis, it is first reached at 6.56 eV across c and 6.83 eV along c.", "Up to 12 eV, the mean ε₂, smoothed by 0.1 eV, has peaks of 5.2 at 9.0 eV and 1.6 at 10.2 eV.", "The onsets share the error of HSE06's gap. In our tests on crystals other than halides to which it gave 4 to 6 eV, HSE06 missed 14 measured band gaps by 0.4 eV on average, nearly always too narrow, and 28 edges of absorption by as much, either way."]}, "run_times": {"this_property": ["HSE06 single point with band energies (11 atoms, 36 k-points, bands at 2 k-points): 17 s on 16 vCPUs (Intel Xeon).", "r²SCAN single point with independent-particle optics (11 atoms, 108 k-points, 78 bands, k·p interpolation between the k-points): 31 s on 4 vCPUs (Intel Xeon).", "r²SCAN single point with independent-particle optics (11 atoms, 108 k-points, 1 k-point for the optics, 26 empty bands): 12 s on 4 vCPUs (Intel Xeon).", "Together these used 7.4 vCPU-minutes."]}}